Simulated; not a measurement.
{"formula": "Sr2MgReO6", "space_group": "I4/m", "property": "surface energy and work function", "of": {"face": "(1 0 1)", "terminations": ["O, with SrO at 0.11 Å beneath it as cut", "Mg, with O at 1.05 Å beneath it as cut"]}, "method": {"name": "r²SCAN on a slab", "program": "dft", "known_error": "In our r²SCAN tests on four faces of Fe and Ni, work functions were 0.25 to 1.0 eV too low, and Fe's mean surface energy matched measurement; other magnets' are untested."}, "notes": ["The slab was started in the crystal's magnetic order, and no other was tried at the face.", "The surface stress is rough: in our test on one face of a metal, it went from 0.8 to 1.9 N/m with the mesh and the thickness.", "The moments are sizes, for each element's outermost atoms, however deep those lie. Each is within a sphere whose radius is about 0.4 of its atom's shortest bond, so a change in that bond at the face changes the value by that alone.", "The cut breaks 22.3 Sr–O (2.64 to 2.96 Å) and 11.2 Mg–O (2.04 to 2.05 Å) bonds per nm², for the two new faces together.", "The slab's two sides differ, so its energy and stress are their means, and any pair of numbers is in the order of the terminations.", "The slab is bare and stoichiometric. A learned potential (PET-OMat) chose its cut and starting positions, from which r²SCAN relaxed it, with its middle held. A reconstruction may have been missed, and no other thickness was tried.", "The values leave out spin–orbit coupling.", "The remaining notes are on the crystal's structure and ground state.", "Without a U, r²SCAN can turn an insulating oxide or halide with moments into a metal.", "The magnetic orders were compared without spin–orbit coupling, which is strong on Re, and can change which is lowest.", "r²SCAN can give a metal moments that are too large, or that the real one lacks, and can choose the wrong order."], "caution": "The crystal's structure or ground state is in some doubt; see the notes after the results.", "structure": {"cell": {"a": 5.555, "c": 7.934}, "sites": [["Sr", "4d", 0, 0.5, 0.25], ["Mg", "2a", 0, 0, 0], ["Re", "2b", 0, 0, 0.5], ["O", "4e", 0, 0, 0.2583], ["O", "8h", 0.2299, 0.2874, 0]], "relaxed_in": "r²SCAN", "starting_structure": "a calculated one from the Materials Project", "slab": {"atoms": 30, "thickness_A": 13.7, "surface_cell": {"a": 5.55, "b": 5.58, "gamma": 119.8}}}, "values": {"mean_surface_energy_J_per_m2": 1.35, "work_function_eV": [2.99, 2.47], "mean_tensile_surface_stress_averaged_over_directions_N_per_m": -0.7, "outer_atoms_move_out_from_slab_middle_A": [{"O": -0.12}, {"Mg": -0.27}], "moment_within_spheres_of_topmost_atoms_μB": [{"Re": 0.02}, {"Re": 0.77}], "their_moment_within_spheres_in_the_crystal_μB": [{"Re": 0.47}, {"Re": 0.47}]}, "ground_state": {"method": "r²SCAN", "program": "dft", "energy_above_hull_meV_per_atom": 0, "magnetic_order": "ferromagnetic"}, "notes_on_the_results": {"notes": ["Another cut of this face gives 1.28 J/m².", "The remaining notes are on the crystal's structure and ground state.", "The Re ions lie on a symmetry axis and, by a rough count from the net moment, may have their d level partly filled. Uniform strains that split it led to no clearly lower state, but no run started from a Jahn–Teller distortion that alternates from ion to ion. So r²SCAN could have missed a gap that needs such a distortion, or an order of the orbitals or charges."]}, "run_times": {"this_property": ["The learned potential PET-OMat, first guess at the structure, which DFT may not use (10 atoms): 8 s on 4 vCPUs (Intel Xeon).", "The learned potential PET-OMat, screening and relaxations of candidate slabs, 3 runs (at most 96 atoms): from 57 s (1 face) to 4.2 min (12 faces) on 16 vCPUs (AMD EPYC), summing to 8.6 min.", "r²SCAN relaxation in a fixed cell, 5 runs (spin-polarised, cell with vacuum): from 59 s (30 atoms, 49 k-points, 7 steps) to 4.0 min (60 atoms, 28 k-points, 10 steps) on 16 vCPUs (AMD EPYC), summing to 9.7 min.", "r²SCAN single point, 9 runs (spin-polarised): from 52 s (30 atoms, 100 k-points, cell with vacuum) to 5.2 min (60 atoms, 60 k-points, cell with vacuum) on 16 vCPUs (AMD EPYC), summing to 17 min.", "Together these used 9.5 vCPU-hours.", "These runs were for 5 cuts of its faces together."]}}